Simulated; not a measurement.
{"formula": "C12H12Cl4CuN2", "space_group": "P-1", "property": "relaxed structure and formation energy", "method": {"name": "r²SCAN+rVV10", "program": "dft", "known_error": "On molecular and organic crystals with hydrogen in our tests, none with a Hubbard U, it put 14 formation energies 0.1 eV per atom below their measured enthalpies, and made volumes 5% too small, on average. Its competing phases and elements may have used any of our builds. Put on one zero, their energies agreed within 0.13 meV per atom in nine of ten, but about one magnetic run in fifty ended in another state."}, "notes": ["The hull is built from a list of measured and predicted phases of these elements, in the same method. Most of those were relaxed by a learned potential and then loosely by DFT, which in a few left the potential's cell as it was.", "In our tests the cohesive energies of 22 transition metals missed by 0.4 eV per atom on average, and a compound carries its elements' errors in proportion.", "The formation energy leaves out zero-point energy, which matters with so much hydrogen, and in our tests those of compounds rich in N–H bonds lay 0.06 to 0.19 eV per atom below their measured enthalpies.", "The cohesive energy is relative to free atoms, and not to free molecules.", "An organic compound can lie far above the hull and still keep, since its bonds change only over high barriers.", "The groups are judged by their atoms' distances, and leave out bonds to metals.", "A label such as H1 counts that element's sites, in the structure's order.", "The formation energy is relative to N₂ molecules, H₂ molecules, fcc Cu, graphite and Cl₂ molecules.", "Our list of phases has no other structure of this formula, so none was compared.", "r²SCAN binds monovalent Cu in halides too weakly against divalent Cu and the metal, by 0.3 to 0.5 eV for each Cu atom in our tests against measurement. So it makes the real CuCl, CuBr and CuI unstable, and halides with less Cu too stable.", "Its gap is called direct or indirect in the zone of the magnetic cell, which is twice as large as the crystal's primitive cell and folds its bands.", "Without a U, the gap in r²SCAN+rVV10 of a compound with moments on an open d shell can be several times too narrow.", "r²SCAN+rVV10 can choose the wrong magnetic order, or give one to a crystal that really has none."], "values": {"formation_energy_eV_per_atom": -0.21, "energy_above_hull_meV_per_atom": 183, "cohesive_energy_eV_per_atom": 4.71, "band_gap_eV": 1.3, "gap_is_direct": false, "least_direct_gap_eV": 1.31, "density_g_per_cm3": 1.88, "volume_Å3_per_atom": 11.13, "magnetic_order": "antiferromagnetic", "kind_of_order_is_decided_in_this_method": true, "net_moment_μB_per_formula_unit": 0.0, "covalent_groups_of_non_metals_per_formula_unit": {"C12H12N2": 1}, "dimensions_of_bonding": 0, "is_polar": false, "nearest_neighbours_Å": {"N–H": 1.03, "H–C": 1.08, "C–C": 1.35, "Cu–Cl": 2.27}, "neighbours": {"N": "1 H at 1.03 Å and 2 C at 1.34 Å (C–N–C 123°)", "H1, H3, H4, H5 and H6": "1 C at 1.08 to 1.09 Å", "H2": "1 N at 1.03 Å, facing 1 Cl at 2.33 Å (N–H···Cl 140°)", "Cu": "4 Cl (2 at 2.27 and 2 at 2.28 Å) [CuCl₄ square]", "C1 and C3": "1 H at 1.08 to 1.09 Å, 1 N at 1.34 Å and 1 C at 1.37 Å (N–C–C 119 to 120°)", "C2, C5 and C6": "1 H at 1.08 to 1.09 Å and 2 C at 1.35 to 1.45 Å (C–C–C 119 to 125°)", "C4": "3 C (1 at 1.40, 1 at 1.41 and 1 at 1.45 Å)", "Cl1 and Cl2": "1 Cu at 2.27 to 2.28 Å"}, "lowest_mixture_of_other_formulas": [{"formula": "NH4Cl", "space_group": "P-43m", "share_of_atoms": 0.387, "formation_energy_eV_per_atom": -0.706, "structure_is_from": "the Materials Project"}, {"formula": "C", "share_of_atoms": 0.355}, {"formula": "CH4", "space_group": "I-43m", "share_of_atoms": 0.161, "formation_energy_eV_per_atom": -0.258, "structure_is_from": "the Materials Project"}, {"formula": "CuCl2", "space_group": "C2/m", "share_of_atoms": 0.097, "formation_energy_eV_per_atom": -0.804, "structure_is_from": "the Materials Project"}], "energy_above_that_mixture_meV_per_atom": 183}, "measured": ["Measured at an unlisted temperature: a = 7.021 Å, b = 7.060 Å, c = 8.198 Å, α = 68.66°, β = 73.75° and γ = 76.20° (Zhang et al., Acta Crystallographica E, 2005; COD 2206605). The relaxed volume is 3.9% smaller. In the measured cell, the relaxed fractional coordinates put every atom but H within 0.12 Å of its measured place, and every H within 0.29 Å. A measured place of H is often rough, above all where it was found with X-rays, which hardly see H and put it too near the atom that it is bonded to.", "Measured: volume 11.58 Å³/atom (273 K, diffraction)."], "structure": {"cell": {"a": 6.703, "b": 7.12, "c": 8.047, "alpha": 70.63, "beta": 73.48, "gamma": 78.43}, "sites": [["N", "2i", 0.2149, 0.5368, 0.7279], ["H", "2i", 0.1251, 0.7196, 0.4947], ["H", "2i", 0.1587, 0.6491, 0.7896], ["H", "2i", 0.2593, 0.4561, 0.3352], ["H", "2i", 0.3136, 0.3517, 0.9547], ["H", "2i", 0.4261, 0.1352, 0.3299], ["H", "2i", 0.4601, 0.0733, 0.8167], ["Cu", "1a", 0, 0, 0], ["C", "2i", 0.1967, 0.5719, 0.5582], ["C", "2i", 0.272, 0.4245, 0.4734], ["C", "2i", 0.3055, 0.3624, 0.8198], ["C", "2i", 0.3679, 0.2391, 0.5633], ["C", "2i", 0.3836, 0.2103, 0.7409], ["C", "2i", 0.4498, 0.0908, 0.4663], ["Cl", "2i", 0.0755, 0.0576, 0.2372], ["Cl", "2i", 0.2404, 0.723, 0.0262]], "relaxed_in": "r²SCAN+rVV10", "before_relaxation": {"source": "a measured one from the Crystallography Open Database", "space_group": "P-1", "cell": {"a": 7.021, "b": 7.06, "c": 8.198, "alpha": 68.66, "beta": 73.75, "gamma": 76.2}, "sites": [["N", "2i", 0.2238, 0.5354, 0.7318], ["H", "2i", 0.1256, 0.6958, 0.5127], ["H", "2i", 0.1773, 0.6295, 0.7822], ["H", "2i", 0.2486, 0.4515, 0.3721], ["H", "2i", 0.3407, 0.3376, 0.932], ["H", "2i", 0.4066, 0.1191, 0.3644], ["H", "2i", 0.465, 0.0819, 0.8015], ["Cu", "1a", 0, 0, 0], ["C", "2i", 0.1955, 0.5705, 0.5701], ["C", "2i", 0.2679, 0.4245, 0.4867], ["C", "2i", 0.3221, 0.3584, 0.8184], ["C", "2i", 0.369, 0.2382, 0.5707], ["C", "2i", 0.3964, 0.2062, 0.7407], ["C", "2i", 0.4436, 0.0869, 0.4729], ["Cl", "2i", 0.0686, 0.0536, 0.233], ["Cl", "2i", 0.2301, 0.7137, 0.0339]]}}, "notes_on_the_results": {"notes": ["DFT reaches this structure both by itself and after a learned potential has taken the relaxation's first steps. No distortion of lower symmetry was looked for, except any that an order of spins or orbitals brings, so the crystal may be unstable against one.", "The strongest bonds, judged by their lengths, form separate C₁₂H₁₂N₂ and CuCl₄ groups, and the shortest contact between those is H–Cl at 2.33 Å. Between atoms other than H it is Cu–C at 3.10 Å."]}, "run_times": {"relaxation_and_ground_state": ["The learned potential PET-MAD, first guess at the structure, which DFT may not use (31 atoms): 29 s on 4 vCPUs (AMD EPYC).", "r²SCAN+rVV10 single point, 16 runs: from 6 s (31 atoms, 18 k-points, light settings) to 14 s (62 atoms, 9 k-points, spin-polarised, light settings) on 16 vCPUs (AMD EPYC), summing to 2.5 min.", "r²SCAN+rVV10 relaxation, 7 runs (spin-polarised): from 14 s (31 atoms, 36 k-points, 2 steps) to 60 s (62 atoms, 72 k-points, 2 steps) on 16 vCPUs (AMD EPYC), summing to 4.1 min.", "r²SCAN+rVV10 single point with band energies, 3 runs (62 atoms, 72 k-points, spin-polarised): from 32 s (bands at 15 k-points) to 76 s (bands at 80 k-points) on 16 vCPUs (AMD EPYC), summing to 3.0 min.", "Together these used 2.6 vCPU-hours."]}}